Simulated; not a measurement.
{"formula": "Tl2GeF6", "space_group": "P-3m1", "property": "refractive index and optical absorption", "method": {"name": "r²SCAN by independent particles, moved to HSE06's gap, without excitons, local fields, phonons or spin–orbit coupling", "program": "dft", "known_error": "In our tests on 54 crystals with direct gaps over 1.2 eV, it missed the refractive index measured below the gap by 3% on average, while Abbe numbers were about a quarter too high, and absorption near the edge was often only half the measured."}, "notes": ["If p, d or f levels of Tl form a band edge, spin–orbit coupling mixes them, which can shrink the spread between polarisations.", "The onsets share the error of HSE06's gap. In our tests on ten halides of Tl or Pb, HSE06 without spin–orbit coupling missed the measured gap by 0.3 eV on average, either way.", "In our tests on five halides of Tl or Pb, HSE06's gap with the coupling was 0.4 to 1.0 eV narrower than the measured one.", "The remaining notes are on the crystal's structure and ground state.", "Without spin–orbit coupling, the gap in r²SCAN of a halide of Tl or Pb is typically about 10% too narrow.", "With spin–orbit coupling a gap in r²SCAN is usually too narrow, so it needn't be nearer the real one than the gap without."], "caution": "Some of these results are doubtful; see the notes after them.", "values": {"refractive_index_at_long_wavelengths": 1.72, "electronic_permittivity": 2.95, "refractive_index_at_589_nm": 1.75, "refractive_index_at_589_nm_by_polarisation": {"across c": 1.75, "along c": 1.73}, "birefringence_at_long_wavelengths": 0.023, "birefringence_at_589_nm": 0.025, "abbe_number": 39, "onset_of_direct_absorption_at_1_per_μm_eV": 6.05, "onset_above_band_gap_eV": 0.03, "onset_of_direct_absorption_at_10_per_μm_eV": 6.25, "direct_absorption_at_589_nm_per_μm": 0, "efficiency_of_an_ideal_solar_cell_0.5_μm_thick_by_direct_absorption_percent": 0.0}, "structure": {"cell": {"a": 5.843, "c": 4.83}, "sites": [["Tl", "2d", "1/3", "2/3", 0.3003], ["Ge", "1a", 0, 0, 0], ["F", "6i", 0.1476, 0.8524, 0.7889]], "relaxed_in": "r²SCAN", "starting_structure": "a calculated one from the Materials Project"}, "ground_state": {"method": "r²SCAN", "program": "dft", "energy_above_hull_meV_per_atom": 0, "magnetic_order": "none"}, "notes_on_the_results": {"notes": ["Every transition is moved up by 0.72 eV, which makes the least direct gap 6.05 eV, as in HSE06. The band gap in HSE06 is 6.02 eV, and without phonons nothing is absorbed between the two.", "The transition across r²SCAN's least direct gap, at K, is allowed: its Kane energy 2|p|²/m is 5.52 eV, as a mean over polarisations (8.3 across c and 0.00 along c). That is summed over the 2 transitions within about 0.03 eV of the lowest.", "Some polarisation reaches 1 per μm at 6.05 eV, and at 6.53 eV all of them do, a spread of 0.48 eV. By axis, it is first reached at 6.05 eV across c and 6.53 eV along c.", "Up to 13 eV, the mean ε₂, smoothed by 0.1 eV, has peaks of 4.6 at 6.8 eV, 4.1 at 8.1 eV, 4.0 at 8.8 eV and 3.5 at 10.1 eV.", "Spin–orbit coupling, which is left out, narrows the least direct gap by 0.22 eV, and may move the onsets by as much."]}, "run_times": {"this_property": ["HSE06 single point with band energies (9 atoms, 48 k-points, bands at 3 k-points): 18 s on 16 vCPUs (Intel Xeon).", "r²SCAN single point with independent-particle optics (9 atoms, 150 k-points, 71 bands, k·p interpolation between the k-points): 48 s on 4 vCPUs (Intel Xeon).", "r²SCAN single point with independent-particle optics (9 atoms, 150 k-points, 1 k-point for the optics, 19 empty bands): 13 s on 4 vCPUs (Intel Xeon).", "Together these used 8.9 vCPU-minutes."]}}